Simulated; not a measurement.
{"formula": "CoFeRh4S8", "space_group": "F-43m", "property": "vacancy", "of": {"defect": "Rh vacancy", "ends_as": "Co on Rh's site beside a vacancy of Co", "charge": 0}, "method": {"name": "r²SCAN supercell, relaxed in a fixed cell", "program": "dft", "known_error": "In 25 pure metals the vacancy's energy was 0.3 eV from the measured one on average and up to 1.1 eV off, and five vacancies other than O's in compounds with a gap were 0.2 to 1.1 eV too low; no alloy or metallic compound was checked, and of magnetic compounds only two oxides, whose O vacancies were 0.3 and 0.9 eV too high."}, "notes": ["It is in a ferrimagnetic supercell of 84 atoms that repeats every 12.1 Å.", "In the compound the chemical potential of Rh is at most its element's, and wherever it is lower, the vacancy costs less by as much.", "Only the neutral defect was calculated, though in a crystal with a gap a charged one may cost less.", "The remaining notes are on the crystal's structure and ground state.", "r²SCAN's large moments can open a gap in a chalcogenide or pnictide of Fe, Co or Ni that is really a metal, as FeSe is, though a real gap may also be over twice as wide.", "r²SCAN can choose the wrong magnetic order, or give one to a crystal that really has none."], "caution": "The crystal's structure or ground state is in some doubt; see the notes after the results.", "structure": {"cell": {"a": 9.857}, "sites": [["Co", "4a", 0, 0, 0], ["Fe", "4c", 0.25, 0.25, 0.25], ["Rh", "16e", 0.625, 0.625, 0.625], ["S", "16e", 0.385, 0.385, 0.385], ["S", "16e", 0.8658, 0.8658, 0.8658]], "relaxed_in": "r²SCAN", "starting_structure": "a calculated one from the Alexandria database"}, "values": {"formation_energy_with_its_atom_put_in_its_element_eV": 1.59, "the_same_with_no_atom_moved_eV": 2.9, "element_as": "fcc Rh (space group Fm-3m)", "change_of_net_moment_muB": 5.0}, "ground_state": {"method": "r²SCAN", "program": "dft", "energy_above_hull_meV_per_atom": 0, "magnetic_order": "ferrimagnetic"}, "notes_on_the_results": {"notes": ["Relaxing moves the nearest atoms: 6 S by 0.08 Å inwards on average. One Co atom moves into the empty site and leaves its own, so the defect is an antisite beside a vacancy of Co. The distances that shorten by 0.4 Å or more, to under 3.6 Å, are 2 Co–S from 5.27 to 2.29 Å, 2 Co–S from 4.10 to 2.30 Å, 1 Co–S from 6.27 to 2.32 Å, 3 Co–Rh from 4.09 to 3.45 Å and 3 Co–Rh from 6.39 to 3.46 Å.", "The crystal's gap in r²SCAN is 0.21 eV, and the vacancy leaves 2.0 empty states in it, about 0.1 eV above the valence band.", "A learned potential (PET-OMat) gave DFT its first guess, and found no other low minimum by pushing the atoms around this vacancy. Eight further starting structures for DFT had a new bond between two of the vacancy's anions, or one anion moved into the empty site. Those gave no clearly lower form. The potential also relaxed nearby atoms of other elements into the empty site. Only its lowest result was a further starting structure for DFT, with one Co moved in from 4.1 Å away. That led to the lowest form. No run began with a new bond between the anions around the site that the Co left, which might lower the form with the moved Co. A form with the site still empty could persist behind a barrier, which wasn't calculated. Such a search can miss a still lower form. Also relaxed: the same site from its first guess, 0.97 eV higher (its largest move is S's 0.08 Å); the same site from a starting structure with an anion in the empty site, 3.51 eV higher (its largest move is S's 2.02 Å and its shortest new contact is S–S at 2.33 Å); the same site from a starting structure with an anion in the empty site, 3.66 eV higher (its largest move is S's 1.98 Å and its shortest new contact is S–S at 2.26 Å). Part of that comparison is only on the relaxation's coarser k-points.", "The remaining notes are on the crystal's structure and ground state.", "A distortion to a lower symmetry strains the crystal by up to 0.2% and shifts atoms by up to 0.01 Å, which is averaged out in the structure that is given."]}, "run_times": {"this_property": ["The learned potential PET-OMat, relaxations of a supercell with a vacancy (83 atoms, 1 defect position): 60 s on 16 vCPUs (AMD EPYC).", "r²SCAN relaxation in a fixed cell, 10 runs (83 atoms, 8 k-points, spin-polarised): from 2.3 min (4 steps) to 6.6 min (8 steps) on 16 vCPUs, summing to 49 min.", "r²SCAN single point, 9 runs (83 atoms, spin-polarised): from 89 s (8 k-points) to 5.8 min (3×3×3 k-mesh) on 16 vCPUs, summing to 25 min.", "r²SCAN single point, 2 runs (14 atoms, spin-polarised): 45 s (48 k-points) and 2.1 min (162 k-points) on 4 vCPUs (AMD EPYC).", "r²SCAN relaxation in a fixed cell, 2 runs (8 k-points, spin-polarised): 2.8 min (84 atoms, 4 steps) and 3.9 min (83 atoms, 6 steps) on 16 vCPUs (Intel Xeon).", "r²SCAN single point, 2 runs (83 atoms, 8 k-points, spin-polarised): 21 to 26 min each on 4 vCPUs (Intel Xeon).", "r²SCAN single point, 2 runs (83 atoms, spin-polarised): 2.9 min (8 k-points) and 15 min (3×3×3 k-mesh) on 16 vCPUs (Intel Xeon).", "Together these used 30 vCPU-hours.", "Its runs, timed or not, include those on the perfect crystal, but not any shared ones behind its element's energy.", "Besides those, the learned potential PET-OMat, relaxations with an atom of another element moved into the empty site: 19 min on 16 vCPUs (AMD EPYC), for 64 vacancies at once."]}}